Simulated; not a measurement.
{"step": "SiF3I* → SiF2I* + F*", "face": "ZrSi₂(021)", "about": "Part of a network of reactions for the thermal atomic layer deposition of ZrSi2 on itself. The slab was cut from the crystal at rev-vdW-DF2's lattice (a = 3.698, b = 14.789, c = 3.674 Å), and is 8.9 Å thick, with its lowest 56% of atoms held and Si outermost. In rev-vdW-DF2 it had the lowest surface energy, by only 2.8%, of 36 endings of 9 low-index faces that aren't polar, each in its smallest cell, at chemical potentials midway between those of the film's equilibria with its two neighbouring solids. In rev-vdW-DF2's tests of this slab with Cl, CO and an adatom, a finer k-mesh than the energies' moved an energy of adsorption by up to 0.02 eV (1.3%), a wider cell (where the site was the same) by 0.03 eV (2.3%), and more held layers by 0.10 eV (7.1%), where the percentages are of those energies' mean size. By rev-vdW-DF2's static energies this ending would take up more Si even at the film's Si-poor limit, so a lone fragment here binds to a face that would probably be partly covered.", "method": "Plane-wave PAW DFT in our DFT code. rev-vdW-DF2 made the structures and vibrations, from starts that learned potentials proposed, and r²SCAN+rVV10, optB88-vdW and RPBE are single points on those structures. optB88-vdW is close kin to rev-vdW-DF2, so their agreement shows little, and RPBE has no dispersion, so it binds large fragments too weakly. A star marks what is adsorbed. Each fragment is alone in its cell on a clean face, where a film that grows is crowded and rough. Energies are electronic, with no zero-point energy unless they say so. The slab is Zr18Si36, with its lowest 30 atoms held, in a cell of 0.92 nm² by 27.5 Å, with a dipole correction. Its k-mesh is 2×2 shifted for structures and 3×3 for energies, which are extrapolated from a Gaussian smearing of 0.2 eV. Each energy had a search for lower electronic states. rev-vdW-DF2's also tested for a magnet, and the other methods have spin only where it found one. Wavenumbers are with the slab held still, so by the reduced mass the stretch of a bond to one of its atoms is too low, by up to about half where that atom is much the lighter. Reactants and products are each at their lowest found, and apart, from runs that aren't among those timed here. For a metal complex that any cycle doses, a whole silane, H2, O2, O3 and N2O, that is only among the forms in which it lands from the gas. Free molecules and solids were relaxed in rev-vdW-DF2 too, in cells and meshes of their own, and each method has one cutoff for them and the slab. Atoms count as bonded within 1.22 times the sum of their covalent radii plus 0.1 Å, and hollows of different stacking aren't told apart.", "search": "The learned potential PET-MAD began 36 scans and 80 guesses with the bonds half made, and refined the lowest. Another learned potential climbed from 32 copies of the lowest tops. DFT tried 2 of the lowest paths, and a lower one may exist. Moves between sites and conformers are taken to be faster than the step. One calculator jumped between all these structures, which is the likely cause of any warning on its trajectory's energy.", "known_errors": ["Against 15 barriers of small molecules on Ru, Rh, Ir and NiAl, derived from measurements (three are those of functionals that match molecular beams, one of them RPBE), the mean absolute error was 0.41 eV (46% of the mean size) in rev-vdW-DF2, 0.50 (55%) in r²SCAN+rVV10, 0.35 (39%) in optB88-vdW and 0.16 (18%) in RPBE. On average rev-vdW-DF2 put the 7 from the gas 0.56 eV (77%) too low, the 5 splittings on the surface 0.29 eV (31%) too low and the 3 recombinations 0.28 eV (22%) too high. In rev-vdW-DF2, 29 differences between them of over 0.2 eV (0.87 on average) were 58% off, and 86% had the right sign. So rev-vdW-DF2 missed our pass mark (0.2 eV and 25%, with differences under 50% off and 85% right in sign). RPBE met it. Trends between faces are barely tested. No measured case had a halogen, a precursor or a large ligand, or was on Mo or a silicide.", "A random 162 steps were searched again on PET-MAD alone, about three times as hard and from another seed. In rev-vdW-DF2 its top was over 0.1 eV lower (about 14% of a typical barrier) in 24, and that much higher in 11. Only 10 of the lower ones were converged saddles that lead to the products, and those were at most 0.5 eV lower.", "As a test of the program alone, VASP made r²SCAN+rVV10 single points on the same structures for 1099 steps of smaller fragments without spin. Its barriers differed from our DFT code's by a mean 0.004 eV (0.6% of their mean size), and by at most 0.03."], "outcome": "On the lowest proposed path DFT couldn't converge this step's saddle, so the barrier is only an estimate, which may be too high or too low. The top is no stationary point: DFT relaxed it with its reacting coordinates held where PET-MAD's path was highest, and with springs on any other bond within the adsorbate that was about to part. Its distances from the slab were held too, as a first relaxation slid away from that point or was otherwise unsound. ", "reaction_energy_eV": {"rev-vdW-DF2": -0.84, "r²SCAN+rVV10": -0.97, "optB88-vdW": -0.82, "RPBE": -0.56, "range": "0.41 eV, 51% of their mean size (0.15 eV without RPBE)", "signs": "agree"}, "in_rev-vdW-DF2": {"apart": {"SiF3I*": "I to 1 Zr", "F*": "F to 1 Si and 1 Zr", "SiF2I*": "Si to 1 Si; I to 1 Zr"}, "at_the_top": {"bonds_to_the_slab_Å": "none, and the nearest contact is 2.57 Å", "own_bonds_Å": {"F1–Si2": 1.59, "Si2–F3": 1.63, "Si2–F4": 1.59, "Si2–I5": 2.42}, "bader_charge_e": -0.17, "bader_charges_e": {"F1": -0.84, "Si2": 2.91, "F3": -0.91, "F4": -0.87, "I5": -0.47}, "work_function_eV": {"clean": 4.95, "with_it": 4.92}, "largest_move_of_a_slab_atom_Å": 0.11, "wavenumbers_cm-1": "60i 15i 10 21 50 94 140 175 218 239 334 429 724 865 916"}}, "notes": ["SiF3I* is taken as it lands from the gas, with no full bond from its Si to the slab. A form with one may be much lower, and may be the one in which it lands on another face.", "In RPBE the reactant lies above the free molecule at this structure, so that method's rates here mean little."], "run_times": ["a search for a fragment's poses with the learned potential PET-MAD (59 atoms): 462 s on 16 vCPUs (Intel Xeon).", "a search for a step's saddles with the learned potential PET-MAD (59 atoms): 1,825 s on 16 vCPUs (AMD EPYC).", "rev-vdW-DF2 search for a saddle and its ends in our DFT code, with the learned potential PET-MAD choosing the steps (59 atoms): 5,546 s on 16 vCPUs (Intel Xeon).", "rev-vdW-DF2 relaxation of a slab in our DFT code (54 atoms): 18 s on 16 vCPUs (AMD EPYC).", "rev-vdW-DF2 single point on a slab in our DFT code, with a search for lower electronic states, 3 runs (54 to 59 atoms): 10 to 330 s each on 16 vCPUs (AMD EPYC, Intel Xeon).", "r²SCAN+rVV10 single point on a slab in our DFT code, with a search for lower electronic states, 2 runs (54 to 59 atoms): 60 to 227 s each on 16 vCPUs (AMD EPYC, Intel Xeon).", "optB88-vdW single point on a slab in our DFT code, with a search for lower electronic states, 2 runs (54 to 59 atoms): 25 to 75 s each on 16 vCPUs (AMD EPYC, Intel Xeon).", "RPBE single point on a slab in our DFT code, with a search for lower electronic states, 2 runs (54 to 59 atoms): 42 to 47 s each on 16 vCPUs (Intel Xeon).", "searches for saddles and their ends with a learned potential, and not DFT (59 atoms): 31 s on one shared H100.", "rev-vdW-DF2 relaxation of a held top in our DFT code, with the learned potential PET-MAD choosing the steps (59 atoms): 77 s on 16 vCPUs (Intel Xeon).", "rev-vdW-DF2 force constants of an adsorbate by finite differences in our DFT code (59 atoms): 278 s on 16 vCPUs (Intel Xeon)."]}